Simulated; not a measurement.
{"step": "SiH3CH3* → SiH2CH3* + H*", "covered_by": "acac*, 3 in the cell, or 1.9 a nm²", "abbreviations": {"acac": "acetylacetonate, C5H7O2"}, "face": "NiSi(111)", "about": "Part of a network of reactions for the thermal atomic layer deposition of NiSi on itself. The slab was cut from the crystal at rev-vdW-DF2's lattice (a = 5.156, b = 3.364, c = 5.600 Å), and is 8.2 Å thick, with its lowest 57% of atoms held and Ni and Si outermost. In rev-vdW-DF2 it had the lowest surface energy, by only 1 to 3%, of 39 endings of 9 low-index faces that aren't polar, each in its smallest cell, at chemical potentials midway between those of the film's equilibria with its two neighbouring solids. In rev-vdW-DF2's tests of this slab with Cl, CO and an adatom, a finer k-mesh than the energies' moved an energy of adsorption by up to 0.01 eV (0.8%), a wider cell (where the site was the same) by 0.009 eV (0.7%), and more held layers by 0.03 eV (2.3%), where the percentages are of those energies' mean size.", "method": "Plane-wave PAW DFT in our DFT code. rev-vdW-DF2 made the structures and vibrations, from starts that learned potentials proposed, and r²SCAN+rVV10, optB88-vdW and RPBE are single points on those structures. optB88-vdW is close kin to rev-vdW-DF2, so their agreement shows little. RPBE has no dispersion, so it binds large fragments too weakly, to the slab and to each other. A star marks what is adsorbed. Energies are electronic, with no zero-point energy unless they say so. PET-MAD ran with D3 dispersion. The slab is Ni56Si64, with its lowest 68 atoms held, in a cell of 1.54 nm² by 27.5 Å, with a dipole correction. Its k-mesh is 2×2 shifted for structures and 3×3 shifted for energies, which are extrapolated from a Gaussian smearing of 0.2 eV. Each energy had a search for lower electronic states. rev-vdW-DF2's also tested for a magnet, and the other methods have spin only where it found one. In a bond or a structure the slab's atoms are marked (s) and the layer's (l), and z is from the slab's highest atom under the layer alone. Atoms count as bonded within 1.22 times the sum of their covalent radii plus 0.1 Å, and hollows of different stacking aren't told apart. Wavenumbers are with the slab held still, so by the reduced mass the stretch of a bond to one of its atoms is too low, by up to about half where that atom is much the lighter. The layer is held still too, so the stretch of a heavy atom's bond to one of its light atoms can be several times too low. The layer's copies are spectators, and whatever the equation names is added to them. Every structure has that same count, which stay whole on the slab but are arranged anew, and its energy is taken against the layer alone, as its own search arranged it, which needn't be the lowest way. What is added can squeeze the spectators into the rest of a small cell, which can cost more than on a wide face at this coverage. Only a metal atom that is added, bare or in a complex, may bond to spectators, and not if one of its ligands is their like. Any other bond to one counts as another species, and so as another step. Whether such a layer would form, or last at a process's temperature, isn't tested here. Each reactant and product is at its lowest found, in a cell of its own with the whole layer. But SiH3CH3* was sought by landing the free molecule, so a lower form may lie behind a barrier. A path may pass through such a form, and the values still count from the given one.", "the_layer_alone_in_rev-vdW-DF2": {"copies_by_their_bonds": {"C to 1 Ni; C to 1 Si; O to 1 Si (×2)": 2, "C to 1 Si (×2); O to 1 Ni; O to 1 Si": 1}}, "search": "The learned potential PET-MAD began 18 scans and 40 guesses with the bonds half made, tried tops in 144 further arrangements of the spectators, and refined the lowest. DFT tried 3 of its lowest paths, and a lower one may exist. Moves between sites, of the spectators too, are taken to be faster than the step.", "known_errors": ["Against 15 barriers of small molecules on Ru, Rh, Ir and NiAl, derived from measurements (three are those of functionals that match molecular beams, one of them RPBE), the mean absolute error was 0.41 eV (46% of the mean size) in rev-vdW-DF2, 0.50 (55%) in r²SCAN+rVV10, 0.35 (39%) in optB88-vdW and 0.16 (18%) in RPBE. On average rev-vdW-DF2 put the 7 from the gas 0.56 eV (77%) too low, the 5 splittings on the surface 0.29 eV (31%) too low and the 3 recombinations 0.28 eV (22%) too high. In rev-vdW-DF2, 29 differences between them of over 0.2 eV (0.87 on average) were 58% off, and 86% had the right sign. So rev-vdW-DF2 missed our pass mark (0.2 eV and 25%, with differences under 50% off and 85% right in sign). RPBE met it. Trends between faces are barely tested. No measured case had a halogen, a precursor or a large ligand, or was on Mo or a silicide.", "That check is of clean faces. Among spectators only two values were checked, water's binding among O on Ru and CO's barrier to burning among O on Rh (with 0.44 of a layer, against the measured 0.5), and the mean absolute error was 0.18 eV (20% of the mean size) in rev-vdW-DF2, 0.33 (37%) in r²SCAN+rVV10, 0.18 (21%) in optB88-vdW and 0.27 (30%) in RPBE. These are too few for a pass.", "A lower arrangement may exist. A fragment that is no step's reactant has seldom had such a start.", "Of 161 random states and tops on covered faces, a search twice as long from another seed found one lower by over 0.1 eV for 29 (18%), by 1.12 eV at most, and only a higher one for 25. It found one for 1 of the 2 that had none.", "In 14 random cases with no spin in the narrower cells, VASP's r²SCAN+rVV10 gave the saddles' heights over their two ends within 0.008 eV of this program's on average (1.0% of their mean size), and 0.04 eV at worst."], "outcome": "The top is a saddle that was converged on DFT's forces, with a negative curvature along its mode. DFT relaxations from its two sides gave the structures before and after it. Those could stop at 0.05 eV/Å, so either may be a shelf and no true minimum.", "top_above_the_reactants_eV": {"covered": {"rev-vdW-DF2": 0.25, "r²SCAN+rVV10": 0.21, "optB88-vdW": 0.32, "RPBE": 0.4, "range": "0.19 eV, 64% of their mean size (0.11 eV without RPBE)"}, "clean": {"rev-vdW-DF2": 0.18, "r²SCAN+rVV10": 0.12, "optB88-vdW": 0.28, "RPBE": 0.33}}, "top_above_the_free_molecule_eV": {"covered": {"rev-vdW-DF2": -0.16, "r²SCAN+rVV10": -0.22, "optB88-vdW": -0.19, "RPBE": 0.71, "range": "0.93 eV, 291% of their mean size (0.06 eV without RPBE)", "signs": "differ, but only by RPBE's"}, "clean": {"rev-vdW-DF2": -0.2, "r²SCAN+rVV10": -0.3, "optB88-vdW": -0.13, "RPBE": 0.48}}, "top_above_the_products_eV": {"covered": {"rev-vdW-DF2": 1.22, "r²SCAN+rVV10": 1.44, "optB88-vdW": 1.19, "RPBE": 1.26, "range": "0.25 eV, 20% of their mean size (0.25 eV without RPBE)"}, "clean": {"rev-vdW-DF2": 1.38, "r²SCAN+rVV10": 1.51, "optB88-vdW": 1.48, "RPBE": 1.48}}, "reaction_energy_eV": {"covered": {"rev-vdW-DF2": -0.98, "r²SCAN+rVV10": -1.23, "optB88-vdW": -0.87, "RPBE": -0.86, "range": "0.37 eV, 38% of their mean size (0.36 eV without RPBE)", "signs": "agree"}, "clean": {"rev-vdW-DF2": -1.2, "r²SCAN+rVV10": -1.39, "optB88-vdW": -1.19, "RPBE": -1.16}}, "rise_of_the_top_from_the_clean_face_eV": {"rev-vdW-DF2": 0.04, "r²SCAN+rVV10": 0.08, "optB88-vdW": -0.06, "RPBE": 0.23, "range": "0.29 eV, 283% of their mean size (0.14 eV without RPBE)", "signs": "differ"}, "rates": {"about": "By transition-state theory, at kT/h over the highest in free energy of the top and the two sides, with no tunnelling, diffusion or count of equivalent paths. Where two fragments meet, a constant is per site, and is to be multiplied by both coverages. The adsorbate's atoms vibrate harmonically on a rigid slab, with imaginary modes and those under 50 cm⁻¹ raised to that, which understates the entropy of what is loosely bound. They leave out the layer's own vibrations and the entropy of its arrangements.", "°C": [200, 300, 400], "forward": {"rev-vdW-DF2_zero_point_change_to_the_top_eV": -0.07, "rev-vdW-DF2_prefactor_over_the_top_at_300_°C_per_s": "4.8e+11", "log10_rate_constant_per_s": {"rev-vdW-DF2": [9.8, 10.1, 10.3], "r²SCAN+rVV10": [10.1, 10.4, 10.6], "optB88-vdW": [9.0, 9.5, 9.8], "RPBE": [8.1, 8.8, 9.2], "range": [2.0, 1.6, 1.4], "range_without_RPBE": [1.1, 0.9, 0.8]}}, "backward": {"rev-vdW-DF2_zero_point_change_to_the_top_eV": -0.05, "rev-vdW-DF2_prefactor_over_the_top_at_300_°C_per_s": "7.4e+12", "log10_rate_constant_per_s": {"rev-vdW-DF2": [0.3, 2.5, 4.1], "r²SCAN+rVV10": [-2.0, 0.6, 2.5], "optB88-vdW": [0.7, 2.8, 4.4], "RPBE": [-0.1, 2.2, 3.8], "range": [2.7, 2.2, 1.9], "range_without_RPBE": [2.7, 2.2, 1.9]}}, "from_the_gas": {"about": "Of an ideal gas that is trapped at every collision, and then either leaves or takes this step, on 15 sites a nm². It assumes a free way to where the path begins, which may be a ready hole in the layer, so the real chance may be orders of magnitude lower.", "collisions_per_site_and_s_at_10_Pa": [12000.0, 11000.0, 10000.0], "log10_chance_per_collision_if_the_way_in_is_free": {"rev-vdW-DF2": [-1.8, -2.0, -2.1], "r²SCAN+rVV10": [-1.1, -1.4, -1.6], "optB88-vdW": [-1.5, -1.7, -1.9], "RPBE": [-11.0, -9.6, -8.6], "range": [9.9, 8.2, 7.0], "range_without_RPBE": [0.7, 0.6, 0.5]}}}, "in_rev-vdW-DF2": {"apart": {"SiH3CH3*": "it lies clear of the slab", "SiH2CH3*": "Si to 1 Ni and 1 Si; H to 1 Ni", "H*": "H to 1 Si"}, "along_the_path": {"before": {"eV_against_the_top_on_the_structures_mesh": -0.25, "parting_Si5–H6_Å": 1.5, "bonded": "it lies clear of the slab"}, "top": {"eV_against_the_top_on_the_structures_mesh": 0.0, "parting_Si5–H6_Å": 1.67, "bonded": "Si to 1 Si; H to 1 Si"}, "after": {"eV_against_the_top_on_the_structures_mesh": -0.62, "parting_Si5–H6_Å": 2.79, "bonded": "Si to 1 Si; H to 1 Si"}}, "at_the_top": {"bonds_to_the_slab_Å": {"Si5–Si(s)": [2.92], "H6–Si(s)": [1.79]}, "own_bonds_Å": {"C1–H2": 1.1, "C1–H3": 1.1, "C1–H4": 1.1, "C1–Si5": 1.88, "Si5–H6": 1.67, "Si5–H7": 1.5, "Si5–H8": 1.5}, "bader_charge_e": -0.16, "bader_charges_e": {"C1": -0.71, "H2": 0.01, "H3": 0.01, "H4": 0.02, "Si5": 2.38, "H6": -0.57, "H7": -0.65, "H8": -0.65}, "work_function_eV": {"the_layer_alone": 3.85, "with_it": 3.79}, "wavenumbers_cm-1": "256i 55 102 133 144 190 320 483 565 606 676 804 834 863 935 1226 1286 1391 1405 2106 2136 2934 3010 3026", "to_the_nearest_spectators_Å": ["H7–H(l) 2.37", "Si5–O(l) 3.09", "H4–O(l) 3.59"], "structure_Å": "C1 0.00 0.00 3.31; H2 1.02 -0.40 3.35; H3 -0.38 0.10 4.34; H4 -0.63 -0.72 2.78; Si5 -0.02 1.69 2.48; H6 1.12 1.41 1.30; H7 -1.44 2.19 2.54; H8 0.79 2.65 3.29; Si(s) -0.76 2.34 -0.27; Si(s) 2.06 0.64 -0.02; H(l) -3.74 1.65 2.37; O(l) -0.63 4.66 1.85; O(l) -3.73 -2.16 1.69"}}, "notes": ["Some of the clean face's values are from a cell of another width.", "The two faces' tops are bound in unlike ways, so their difference includes a change of path.", "In RPBE the reactant lies above the free molecule at this structure, so barriers and rates from that state mean little there."], "run_times": ["a search for a fragment's layers with the learned potential PET-MAD (190 atoms): 1,984 s on 16 vCPUs (AMD EPYC).", "anneals by molecular dynamics, and relaxations with a learned potential, and not DFT (162 atoms): 159 s on one shared H100.", "relaxations with a learned potential, and not DFT (162 atoms): 2 s on one shared H100.", "rev-vdW-DF2 relaxation of a slab in our DFT code, 4 runs (162 atoms): 160 to 664 s each on 16 vCPUs (AMD EPYC).", "rev-vdW-DF2 single point on a slab in our DFT code, with a search for lower electronic states, 3 runs (162 to 170 atoms): 80 to 921 s each on 16 vCPUs (AMD EPYC).", "a search for a fragment's poses with the learned potential PET-MAD (128 atoms): 429 s on 16 vCPUs (Intel Xeon).", "a search for a step's saddles with the learned potential PET-MAD, 2 runs (128 to 170 atoms): 2,665 to 3,042 s each on 16 vCPUs (AMD EPYC).", "a search for a fragment's poses among spectators with the learned potential PET-MAD (170 atoms): 2,317 s on 16 vCPUs (Intel Xeon).", "rev-vdW-DF2 search for a saddle and its ends in our DFT code, with the learned potential PET-MAD choosing the steps (170 atoms): 1,644 s on 16 vCPUs (Intel Xeon).", "r²SCAN+rVV10 single point on a slab in our DFT code, with a search for lower electronic states, 2 runs (162 to 170 atoms): 319 to 442 s each on 16 vCPUs (AMD EPYC).", "optB88-vdW single point on a slab in our DFT code, with a search for lower electronic states, 2 runs (162 to 170 atoms): 122 to 166 s each on 16 vCPUs (AMD EPYC, Intel Xeon).", "RPBE single point on a slab in our DFT code, with a search for lower electronic states, 2 runs (162 to 170 atoms): 87 to 119 s each on 16 vCPUs (AMD EPYC, Intel Xeon).", "rev-vdW-DF2 force constants of an adsorbate by finite differences in our DFT code, 2 runs (170 atoms): 1,413 to 1,583 s each on 16 vCPUs (Intel Xeon)."]}